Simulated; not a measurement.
{"formula": "Na", "space_group": "Im-3m", "property": "the elastic constants, and the bulk, shear and Young's moduli", "method": {"name": "small strains, starting from the crystal as relaxed in r²SCAN+D3", "program": "our DFT code", "run_in": "r²SCAN+D3", "as_run": ["Our DFT code strained the relaxed crystal, in r²SCAN+D3."], "in_general": "The cell is strained slightly along each independent direction, its atoms are relaxed, and the elastic constants are read from the stresses, in the ground state's own method and magnetic order. The moduli are Hill's means for a dense polycrystal at 0 K. They say how a perfect crystal gives at first, and nothing of when it yields or breaks. Our DFT code, VASP or ABINIT gives the forces and stresses, and our own scripts fit the constants to them. Outside our DFT code they also relax the atoms, and they correct VASP's stress for its cutoff."}, "notes": ["Our DFT code strained the relaxed crystal, in r²SCAN+D3."], "caution": "Some of these results are doubtful; see the notes after them.", "values": {"bulk_modulus_in_GPa": 8, "shear_modulus_in_GPa": 3, "Young's_modulus_in_GPa": 8}, "structure": {"cell": {"a": 4.166}, "sites": [["Na", "2a", 0, 0, 0]], "relaxed_in": "r²SCAN+D3", "starting_structure": "a measured one from the Crystallography Open Database"}, "notes_on_the_results": {"notes": ["Elastic constants in GPa (atoms relaxed under strains of about 2%): C₁₁ = 9.4, C₁₂ = 7.6, C₄₄ = 6.8.", "A polycrystal, by Hill's mean: bulk modulus 8.2 GPa, shear modulus 3.1 GPa, Young's modulus 8.3 GPa, Poisson's ratio 0.33. The crystal is so anisotropic that the mean is only a rough guide, since Reuss's and Voigt's bounds put the shear modulus between 1.8 and 4.4 GPa."]}, "run_times": {"this_calculation": ["Our DFT code, r²SCAN+D3 relaxation in a fixed cell for the elastic constants, 2 runs (1 atom, 23×23×23 k-mesh, 1 step): 6 to 9 s each on 16 vCPUs."]}}